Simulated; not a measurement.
{"formula": "NiPdCuZn", "space_group": "F-43m", "property": "plasma frequency and Fermi velocity", "method": {"name": "r²SCAN", "program": "The DFT code and BoltzTraP2 26.3.1", "known_error": "In our tests on 28 metals, its plasma frequencies missed the measured ones by 13% in the median and were mostly too high, most of all in the magnets Fe and FeSn, at 1.7 and 2.6 times the measured."}, "notes": ["BoltzTraP2 interpolated the bands from 145 irreducible k-points. The sums over the Fermi surface are at 300 K, without spin–orbit coupling. The plasma frequency is Drude's, unscreened. All electrons are taken to have one mean free path λ, which isn't calculated. Correlations that make electrons heavier are left out."], "structure": {"cell": {"a": 5.838}, "sites": [["Ni", "4a", 0, 0, 0], ["Pd", "4b", 0.5, 0.5, 0.5], ["Cu", "4c", 0.25, 0.25, 0.25], ["Zn", "4d", 0.75, 0.75, 0.75]], "relaxed_in": "r²SCAN", "starting_structure": "a calculated one from the Alexandria database"}, "values": {"plasma_frequency_eV": 5.42, "rms_fermi_velocity_1e5_m_per_s": 8.5, "resistivity_times_mean_free_path_1e-16_ohm_m2": 14.2}, "ground_state": {"method": "r²SCAN", "program": "dft", "energy_above_hull_meV_per_atom": 81, "magnetic_order": "none"}, "notes_on_the_results": {"notes": ["On their own k-mesh, these sums have 0.19 states per eV and atom at the Fermi level.", "The remaining notes are on the crystal's structure and ground state.", "The crystal's relaxation began in space group I-4m2 with 4 atoms in the primitive cell, and ended within 0.03 Å of the higher symmetry of space group F-43m."]}, "run_times": {"this_property": ["r²SCAN single point with band energies, 3 runs (4 atoms, 1,024 k-points): from 9 s (bands at 56 k-points) to 21 s (bands at 320 k-points) on 4 vCPUs (AMD EPYC), summing to 42 s.", "BoltzTraP2, band interpolation and Boltzmann transport, 2 runs (4 atoms, 5 bands): 16 s (145 irreducible k-points) and 18 s (56 irreducible k-points) on 4 vCPUs (Intel Xeon).", "Together these used 5.1 vCPU-minutes."]}}